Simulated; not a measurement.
{"formula": "In5Ga", "space_group": "Cmmm", "property": "orbital make-up of the electronic states", "method": {"name": "r²SCAN, with Löwdin's projections of the states", "program": "our DFT code", "known_error": "In our tests on 61 crystals, our DFT code and VASP agreed within 0.05 eV on a centre and 1 point on a share nine times in ten, but another choice of orbitals often changes a share by 10 to 60% of itself, and typically moves a centre by 0.1 eV, or by 0.3 for an early metal's d and 0.7 for a metal's p."}, "notes": ["Our DFT code projects the states on free atoms' orbitals, made orthogonal by Löwdin's method, and our own script averages over energy, so counts and shares are approximate.", "A shell's centre is the mean energy of the middle 80% of its filled states, over all its element's atoms, and its marks are the means around their 10% and 90% points. Its count includes its share of the bonds, so a formally empty shell has one too.", "Energies are from the Fermi level, and states are counted down to −17 eV. A shell may have gaps between its marks, so its centre is a mean and needn't be a level. Weight in a distant band can pull a mark far out, and the centre too.", "Densities of states are of both spins, and are converged to about 5%, except beside narrow peaks and in dips. Those at the Fermi level are averaged over about 0.1 eV, so beside a steep edge they take in its tail.", "The rest of the states lies in shells that aren't named, such as most elements' outer s, or in no orbital, as between the atoms.", "These states are calculated without spin–orbit coupling, which would split In 5p."], "structure": {"cell": {"a": 5.193, "b": 12.999, "c": 4.451}, "sites": [["In", "2a", 0, 0, 0], ["In", "4i", 0, 0.343, 0], ["In", "4j", 0, 0.1675, 0.5], ["Ga", "2c", 0.5, 0, 0.5]], "relaxed_in": "r²SCAN", "starting_structure": "a calculated one from the Alexandria database"}, "values": {"filled_shells": {"In 5s": {"electrons_per_atom": 1.3, "centre_eV": -4.52, "lower_mark_eV": -8.5, "upper_mark_eV": -1.0}, "In 5p": {"electrons_per_atom": 1.7, "centre_eV": -3.63, "lower_mark_eV": -8.0, "upper_mark_eV": -0.5}, "Ga 4s": {"electrons_per_atom": 1.4, "centre_eV": -5.0, "lower_mark_eV": -8.7, "upper_mark_eV": -1.2}, "Ga 4p": {"electrons_per_atom": 1.7, "centre_eV": -3.39, "lower_mark_eV": -7.8, "upper_mark_eV": -0.5}}, "states_at_the_fermi_level_per_eV_per_atom": 0.42, "mean_states_per_eV_per_atom_in_ranges_from_the_fermi_level": {"−1.5 to 0 eV": 0.45, "−0.3 to 0 eV": 0.46, "0 to 0.3 eV": 0.38, "0 to 1.5 eV": 0.43}, "shares_at_the_fermi_level_percent": {"In 5p": 56, "In 5s": 25, "Ga 4p": 13, "Ga 4s": 4, "the rest": 2}, "states_at_the_fermi_level_per_eV_per_atom_of_its_element": {"In 5s": 0.13, "In 5p": 0.28, "Ga 4s": 0.098, "Ga 4p": 0.32}}, "ground_state": {"method": "r²SCAN", "program": "our DFT code", "energy_above_hull_meV_per_atom": 56, "magnetic_order": "none"}, "notes_on_the_results": {"notes": ["Within 1.5 eV of the Fermi level the density of states, per eV and atom and averaged over about 0.1 eV, is highest (0.49) at +1.10 eV. Within 1.5 eV of the Fermi level it is lowest (0.36) at +0.35 eV."]}, "run_times": {"this_property": ["Our DFT code, r²SCAN single point with density of states (6 atoms, 8×8×8 k-mesh, 2,940-point k-mesh for the density of states): 23 s on 16 vCPUs (AMD EPYC)."]}}